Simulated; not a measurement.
{"material": "Nb(110) on CeO₂(111) (fluorite structure)", "family": "metal films on ceramics with which they would react", "design": {"metal": "Nb(110)", "substrate": "CeO2(111)"}, "interface": "Nb(110) on CeO₂(111) (fluorite structure)", "metal_structure": "bcc", "model": "A clean film on a clean face, at 0 K. It is strained to a common cell with at least six of its atoms to a layer, and never to a smaller one or a multiple of that, even where the two lattices match, so it usually meets the face at many different sites. The work of adhesion is the work to part them, or twice the metal's surface energy if that is less. The contact angle follows from it by the Young–Dupré equation.", "method": "r²SCAN+rVV10 with PAW at 450 eV, in the DFT code. The learned potential PET-MAD searched for the face's reconstruction and the film's placing, and DFT relaxed the lowest that it found, with the ceramic's lower half held and the film's outer layers rigid. There is no dipole correction. Each material's crystal and surface energy, and an insulator's band edges, were calculated once beforehand, and aren't among this design's timed runs.", "check_against_measurements": {"summary": "This method failed its check. On 45 pairs that would react, changes in the work of adhesion were 1.3 J/m² from those of liquid drops, mostly read at second hand, where 0.45 was allowed and predicting none gives 0.94. Under half of the large changes had the right sign. The drops' works were divided by 0.78, for temperature. A real drop lies on the products of its reaction, while this film lies on the unreacted crystal. The angle was not scored, and the height and any barrier are unchecked.", "properties": {}}, "warnings": ["A barrier below about 1 eV may be no barrier at all, since r²SCAN's Fermi level stops near its own conduction edge, which lies up to 0.8 eV below HSE06's.", "There is no Hubbard U, and no spin unless the metal is a magnet, so electrons that pass to the oxide's cations are poorly described."], "work_of_adhesion_J_per_m2": 2.84, "work_to_part_J_per_m2": 2.84, "work_to_part_before_sides_relax_J_per_m2": 5.1, "work_to_part_by_PET_MAD_J_per_m2": 2.68, "given_back_as_sides_relax_J_per_m2": {"film": 0.12, "ceramic": 2.14}, "contact_angle_degrees": 82, "metal_surface_energy_J_per_m2": 2.48, "ceramic_surface_energy_mean_of_both_faces_J_per_m2": 1.06, "first_layer_above_highest_ceramic_atom_angstrom": 1.4, "first_layer_to_nearest_ceramic_atom": {"Nb–O": {"least_angstrom": 2.0, "mean_angstrom": 2.17, "film_atoms": 8, "film_atoms_near_the_least": 8, "near_means_within_angstrom": 0.35}, "Nb–Ce": {"least_angstrom": 3.13, "mean_angstrom": 3.3, "film_atoms": 8, "film_atoms_near_the_least": 7, "near_means_within_angstrom": 0.35}}, "in_the_top_angstrom_of_a_cell_of_the_bare_face": "1 O and 1 Ce", "area_angstrom2": 63.6, "film_principal_strains": [0.0281, 0.0073], "angle_as_laid_between_film_shortest_in_plane_bond_and_face_shortest_repeat_degrees": 25.3, "k_mesh": [4, 3, 1], "electron_barrier_with_HSE06_edges_eV": 0.67, "ceramic_HSE06_gap_on_its_mesh_eV": 3.7, "barrier_range_over_the_middle_atoms_eV": 0.72, "barrier_definition": "The bulk's HSE06 conduction edge, lined up on the electrostatic potential at the slab's middle atoms, less the slab's r²SCAN+rVV10 Fermi level. The range is the span of those atoms' line-ups. That span is between single sites of a thin, relaxed slab, and isn't the mean's error. In 173 test designs the innermost atoms alone moved the mean by at most about 0.25 eV.", "bulk_HSE06_and_r2SCAN_edges_seconds_on_16_CPUs": 5, "structure_relaxed_by_PET_MAD": {"cell_angstrom": [[5.75, 3.32, 0.0], [-1.917, 9.959, 0.0], [0.0, 0.0, 27.99]], "elements": ["O", "O", "O", "O", "O", "Ce", "Ce", "Ce", "Ce", "Ce", "O", "O", "O", "O", "O", "O", "O", "O", "O", "O", "Ce", "Ce", "Ce", "Ce", "Ce", "O", "O", "O", "O", "O", "O", "O", "O", "O", "O", "Ce", "Ce", "Ce", "Ce", "Ce", "O", "O", "O", "O", "O", "Nb", "Nb", "Nb", "Nb", "Nb", "Nb", "Nb", "Nb", "Nb", "Nb", "Nb", "Nb", "Nb", "Nb", "Nb", "Nb", "Nb", "Nb", "Nb", "Nb", "Nb", "Nb", "Nb", "Nb", "Nb", "Nb", "Nb", "Nb", "Nb", "Nb", "Nb", "Nb"], "positions_angstrom": [[3.832, 8.852, 5.5], [-0.001, 8.852, 5.5], [3.832, 2.213, 5.5], [-0.001, 2.213, 5.5], [1.915, 5.532, 5.5], [1.915, 7.746, 6.263], [3.832, 11.066, 6.263], [1.915, 1.107, 6.263], [3.832, 4.426, 6.263], [-0.002, 4.426, 6.263], [-0.001, 6.639, 7.05], [1.915, 9.959, 7.05], [5.749, 3.319, 7.05], [1.915, 3.319, 7.05], [3.832, 6.639, 7.05], [1.915, 7.745, 8.576], [3.832, 11.065, 8.576], [1.915, 1.106, 8.576], [3.832, 4.426, 8.576], [-0.001, 4.426, 8.576], [-0.0, 6.639, 9.373], [1.917, 9.959, 9.373], [0.0, 0.0, 9.373], [1.917, 3.32, 9.373], [3.833, 6.639, 9.373], [3.866, 8.836, 10.297], [0.009, 8.842, 10.294], [1.877, 12.175, 10.246], [0.002, 2.201, 10.275], [1.919, 5.577, 10.295], [0.002, 6.619, 12.103], [1.978, 9.959, 11.872], [5.695, 3.259, 11.924], [1.882, 3.407, 11.916], [3.826, 6.636, 12.036], [3.814, 8.85, 12.562], [0.03, 8.908, 12.526], [3.774, 2.205, 12.514], [0.042, 2.158, 12.501], [1.936, 5.548, 12.553], [1.948, 8.175, 13.993], [3.484, 11.159, 14.139], [1.892, 1.102, 13.449], [3.718, 4.227, 14.112], [0.084, 3.918, 14.238], [4.734, 5.672, 15.459], [5.066, 8.543, 15.727], [5.108, 11.386, 15.552], [5.563, 14.3, 15.452], [7.686, 7.308, 15.426], [7.868, 10.206, 15.642], [2.406, 9.746, 15.42], [2.686, 12.732, 15.563], [3.365, 4.794, 17.83], [3.578, 7.699, 17.838], [3.823, 10.643, 17.822], [4.056, 13.532, 17.826], [6.25, 6.437, 17.84], [6.47, 9.342, 17.876], [6.707, 12.3, 17.833], [6.961, 15.2, 17.8], [4.792, 5.64, 20.159], [5.031, 8.545, 20.159], [5.271, 11.449, 20.159], [5.51, 14.354, 20.159], [7.667, 7.3, 20.159], [7.906, 10.205, 20.159], [2.396, 9.79, 20.159], [2.636, 12.694, 20.159], [3.354, 4.81, 22.49], [3.594, 7.715, 22.49], [3.833, 10.62, 22.49], [4.073, 13.524, 22.49], [6.229, 6.47, 22.49], [6.469, 9.375, 22.49], [6.708, 12.279, 22.49], [6.948, 15.184, 22.49]]}, "structure_relaxed_by_DFT": {"cell_angstrom": [[5.75, 3.32, 0.0], [-1.917, 9.959, 0.0], [0.0, 0.0, 27.99]], "elements": ["O", "O", "O", "O", "O", "Ce", "Ce", "Ce", "Ce", "Ce", "O", "O", "O", "O", "O", "O", "O", "O", "O", "O", "Ce", "Ce", "Ce", "Ce", "Ce", "O", "O", "O", "O", "O", "O", "O", "O", "O", "O", "Ce", "Ce", "Ce", "Ce", "Ce", "O", "O", "O", "O", "O", "Nb", "Nb", "Nb", "Nb", "Nb", "Nb", "Nb", "Nb", "Nb", "Nb", "Nb", "Nb", "Nb", "Nb", "Nb", "Nb", "Nb", "Nb", "Nb", "Nb", "Nb", "Nb", "Nb", "Nb", "Nb", "Nb", "Nb", "Nb", "Nb", "Nb", "Nb", "Nb"], "positions_angstrom": [[3.832, 8.852, 5.5], [-0.001, 8.852, 5.5], [3.832, 2.213, 5.5], [-0.001, 2.213, 5.5], [1.915, 5.532, 5.5], [1.915, 7.746, 6.263], [3.832, 11.066, 6.263], [1.915, 1.107, 6.263], [3.832, 4.426, 6.263], [-0.002, 4.426, 6.263], [-0.001, 6.639, 7.05], [1.915, 9.959, 7.05], [5.749, 3.319, 7.05], [1.915, 3.319, 7.05], [3.832, 6.639, 7.05], [1.915, 7.745, 8.576], [3.832, 11.065, 8.576], [1.915, 1.106, 8.576], [3.832, 4.426, 8.576], [-0.001, 4.426, 8.576], [0.0, 6.639, 9.373], [1.917, 9.959, 9.373], [0.0, 0.0, 9.373], [1.917, 3.32, 9.373], [3.833, 6.639, 9.373], [3.866, 8.838, 10.285], [0.002, 8.839, 10.277], [1.888, 12.17, 10.234], [-0.012, 2.208, 10.263], [1.916, 5.564, 10.286], [0.008, 6.621, 12.037], [1.964, 9.95, 11.835], [5.701, 3.273, 11.876], [1.889, 3.375, 11.854], [3.809, 6.644, 11.996], [3.812, 8.857, 12.534], [0.008, 8.903, 12.504], [3.78, 2.201, 12.482], [0.024, 2.159, 12.489], [1.925, 5.505, 12.534], [1.901, 8.197, 13.961], [3.537, 11.164, 14.06], [1.919, 1.107, 13.422], [3.735, 4.244, 14.004], [0.124, 3.992, 14.093], [4.762, 5.667, 15.446], [5.1, 8.518, 15.621], [5.153, 11.433, 15.528], [5.558, 14.322, 15.409], [7.723, 7.336, 15.429], [7.846, 10.247, 15.572], [2.426, 9.804, 15.41], [2.688, 12.761, 15.493], [3.375, 4.822, 17.758], [3.594, 7.724, 17.772], [3.832, 10.655, 17.756], [4.078, 13.554, 17.758], [6.264, 6.463, 17.76], [6.478, 9.376, 17.808], [6.72, 12.318, 17.758], [6.969, 15.21, 17.751], [4.806, 5.656, 20.032], [5.045, 8.56, 20.032], [5.285, 11.465, 20.032], [5.524, 14.37, 20.032], [7.68, 7.315, 20.032], [7.92, 10.22, 20.032], [2.41, 9.805, 20.032], [2.649, 12.71, 20.032], [3.368, 4.826, 22.362], [3.608, 7.73, 22.362], [3.847, 10.635, 22.362], [4.087, 13.54, 22.362], [6.243, 6.485, 22.362], [6.483, 9.39, 22.362], [6.722, 12.295, 22.362], [6.962, 15.2, 22.362]]}, "notes_on_the_results": {"warnings": ["The ceramic's top, from which the height is taken, is at its highest O, and 0.85 Å above the bare face's. Of the atoms in its outer 1 Å, 5 of 5 O have risen by 0.18 to 0.85 Å. The rest have kept their heights within 0.1 Å.", "The ceramic itself would cleave for less than the work of adhesion, at 2.12 J/m².", "By PET-MAD's energies of known phases, these two would react, by 0.05 eV an atom. This is their contact before any new phase has grown."]}, "run_times": ["search of a film's placings with PET-MAD (77 atoms): 68 s on 16 vCPUs (AMD EPYC).", "r²SCAN+rVV10 relaxation of a slab, 3 runs (45 to 77 atoms): 218 to 3,807 s each on 16 vCPUs (Intel Xeon).", "r²SCAN+rVV10 relaxation of a slab, 2 runs (32 atoms): 73 to 117 s each on 16 vCPUs (Intel Xeon).", "r²SCAN+rVV10 levels of a slab (77 atoms): 371 s on 16 vCPUs (AMD EPYC)."]}